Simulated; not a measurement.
{"formula": "FeS", "space_group": "P-62c", "property": "relaxed structure and formation energy", "method": {"name": "r²SCAN", "program": "dft", "known_error": "On compounds other than oxides and halides in our tests, it missed measured formation enthalpies by 0.06 eV per atom and volumes by 1.6% on average. Its competing phases and elements may have used any of our builds. Put on one zero, their energies agreed within 0.13 meV per atom in nine of ten, but about one magnetic run in fifty ended in another state."}, "notes": ["The hull is built from a list of measured and predicted phases of these elements, in the same method. Most of those were relaxed by a learned potential and then loosely by DFT, which in a few left the potential's cell as it was.", "In our tests the cohesive energies of 22 transition metals missed by 0.4 eV per atom on average, and a compound carries its elements' errors in proportion.", "A label such as S1 counts that element's sites, in the structure's order.", "A real form can lie above another if it is made at high pressure or temperature. DFT can also misrank two forms, as r²SCAN puts rutile above anatase, and hcp Co above bcc.", "r²SCAN's large moments can open a gap in a chalcogenide or pnictide of Fe, Co or Ni that is really a metal, as FeSe is, though a real gap may also be over twice as wide.", "r²SCAN can choose the wrong magnetic order, or give one to a crystal that really has none."], "values": {"formation_energy_eV_per_atom": -0.509, "energy_above_hull_meV_per_atom": 41, "cohesive_energy_eV_per_atom": 4.32, "band_gap_eV": 0.88, "gap_is_direct": false, "least_direct_gap_eV": 0.95, "density_g_per_cm3": 4.84, "volume_Å3_per_atom": 15.07, "magnetic_order": "antiferromagnetic", "kind_of_order_is_decided_in_this_method": true, "net_moment_μB_per_formula_unit": 0.0, "dimensions_of_bonding": 3, "is_polar": false, "nearest_neighbours_Å": {"Fe–S": 2.33}, "neighbours": {"Fe": "6 S at 2.33 to 2.83 Å and 2 Fe at 2.72 Å [FeS₆ octahedron, uneven bonds, angles 76 to 109°]", "S1": "6 Fe at 2.61 Å", "S2": "6 Fe (3 at 2.34 and 3 at 2.52 Å)", "S3": "6 Fe (2 at 2.33, 2 at 2.39 and 2 at 2.83 Å)"}, "lowest_mixture_of_other_formulas": [{"formula": "Fe9S8", "space_group": "Fm-3m", "share_of_atoms": 0.654, "formation_energy_eV_per_atom": -0.482, "structure_is_by_analogy": true}, {"formula": "Fe4S5", "space_group": "P4/n", "share_of_atoms": 0.346, "formation_energy_eV_per_atom": -0.563, "structure_is_from": "Alexandria"}], "energy_above_that_mixture_meV_per_atom": 2}, "measured": ["Measured at an unlisted temperature: a = 5.965 Å and c = 11.757 Å (Skala, American Mineralogist, 2006; COD 9004034). The relaxed volume is 0.2% smaller. In the measured cell, the relaxed fractional coordinates put every atom within 0.12 Å of its measured place. One Fe atom's 3 nearest Fe in the measured crystal lie at a mean of 2.93 Å, and in the relaxed one the same atoms lie at a mean of 2.81 Å. Either the calculation or the measurement may be at fault, since published coordinates are often much less sure than the cell.", "The measured enthalpy of formation is −0.525 ± 0.021 eV per atom, from the enthalpy of drop solution, taken here to be of the form with space group P-62c (quoted by Subramani et al., Proceedings of the National Academy of Sciences of the United States of America, 2020).", "The measured magnetic order is antiferromagnetic, with planes of opposite spin alternating along c (quoted by Ricci and Bousquet, arXiv:1511.01327, 2015).", "The measured direction of the moments is along c, at room temperature (quoted by Haines et al., arXiv:1901.04756, 2019).", "The measured bulk modulus is 82 GPa, at 300 K, though another measurement gave 73 GPa (quoted by Terranova and de Leeuw, Journal of Physics and Chemistry of Solids, 2017).", "The measured hardness is 2.45 GPa, a Vickers hardness (quoted by the Handbook of Mineralogy).", "The measured pressure of the first change of structure is 3 GPa, to an orthorhombic MnP-type structure, at room temperature (quoted by Lai et al., Scientific Reports, 2016).", "The measured heat capacity is 25.25 J/(K·mol of atoms), at 298 K (quoted by the CRC Handbook of Chemistry and Physics, 2000).", "The measured standard entropy is 30.15 J/(K·mol of atoms), at 298 K (quoted by the CRC Handbook of Chemistry and Physics, 2000).", "A measured enthalpy of formation is usually for about 298 K, and from the elements in their standard states. It includes zero-point motion and the heat that the compound and its elements take up from 0 K, which a calculated formation energy leaves out.", "A real order can be non-collinear, or repeat over a longer distance than any of the few arrangements that are calculated.", "Measured: band gap 0.1 eV (p-type).", "Measured: band gap 0.04 eV (hexagonal troilite).", "Measured on FeS (NiAs type, P63/mmc): cohesive energy 4.14 eV per atom.", "Measured: density 4.7 g/cm³ (troilite, specific gravity of mineral).", "Measured: density 4.84 g/cm³ (troilite).", "Measured: density 4.74 g/cm³ (α).", "Measured: formation enthalpy -100 kJ/mol (α, 298 K).", "Measured: formation enthalpy -95.4 kJ/mol (α, 298 K).", "Measured: volume 15.08 Å³/atom (294 K, diffraction).", "Measured: volume 15.10 Å³/atom (diffraction)."], "structure": {"cell": {"a": 5.944, "c": 11.819}, "sites": [["Fe", "12i", 0.0733, 0.3978, 0.1219], ["S", "2a", 0, 0, 0], ["S", "4f", "1/3", "2/3", 0.5251], ["S", "6h", 0.3346, 0.3347, 0.25]], "relaxed_in": "r²SCAN", "before_relaxation": {"source": "a measured one from the Crystallography Open Database", "space_group": "P-62c", "cell": {"a": 5.965, "c": 11.757}, "sites": [["Fe", "12i", 0.0549, 0.3791, 0.123], ["S", "2a", 0, 0, 0], ["S", "4f", "1/3", "2/3", 0.5198], ["S", "6h", 0.3347, 0.3312, 0.25]]}}, "notes_on_the_results": {"notes": ["DFT reaches this structure both by itself and after a learned potential has taken the relaxation's first steps. No distortion of lower symmetry was looked for, except any that an order of spins or orbitals brings, so the crystal may be unstable against one.", "Through its 6 S, Fe shares faces with 2 Fe, edges with 6 Fe, and corners with 12 Fe (Fe–S–Fe 115 to 147°).", "The formation energy is relative to ferromagnetic bcc Fe and orthorhombic S₈.", "The crystal lies 41 meV per atom above another structure of this formula, a measured one (COD 4124261) in space group P4/nmm. That structure has a formation energy of −0.550 eV per atom and 19.7 Å³ per atom, and is listed with 4 atoms in its primitive cell. On its own mesh of k-points, that structure's gap is 0.7 eV in r²SCAN (a full calculation may find another magnetic order, and a gap that differs by about 1 eV).", "The band gap is indirect, from M to a point near k = (0.33, 0.3, 0.47). The least direct gap lies at a point near k = (0.44, 0.11, 0.27). Here k is in the reciprocal axes of the conventional cell."]}, "run_times": {"relaxation_and_ground_state": ["r²SCAN single point, 4 runs (24 atoms): from 21 s (32 k-points, spin-polarised) to 38 s (48 k-points, spin-polarised) on 4 vCPUs (AMD EPYC), summing to 1.9 min.", "r²SCAN single point, 75 runs (spin-polarised): from 16 s to 8.6 min (both of those: 24 atoms, 196 k-points, light settings) on 16 vCPUs (AMD EPYC), summing to 2.7 h.", "r²SCAN relaxation, 10 runs (24 atoms, spin-polarised): from 22 s (75 k-points, 5 steps) to 2.1 min (108 k-points, 10 steps) on 16 vCPUs (AMD EPYC), summing to 9.1 min.", "r²SCAN single point, with its SCF unconverged, 2 runs (24 atoms, 196 k-points, spin-polarised, light settings): 8.2 to 8.5 min each on 16 vCPUs (AMD EPYC).", "r²SCAN single point, 5 runs (24 atoms, 196 k-points, spin-polarised, light settings): 11 to 13 min each on 32 vCPUs (AMD EPYC), summing to 59 min.", "r²SCAN single point, 4 runs (24 atoms, 196 k-points, spin-polarised, light settings): 3.7 to 9.1 min each on 16 vCPUs (AMD EPYC), summing to 25 min.", "r²SCAN single point with band energies, 2 runs (24 atoms, 196 k-points, spin-polarised): 47 s (bands at 71 k-points) and 60 s (bands at 66 k-points) on 16 vCPUs (AMD EPYC).", "Together these used 89 vCPU-hours."]}}